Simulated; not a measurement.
{"what": "The passage of one CH₄ molecule from the gas through hexagonal bilayer SiO₂ with no defect.", "series": ["Gases through hexagonal bilayer SiO₂ with no defect (the gas changes)", "CH₄ through openings in hexagonal bilayer SiO₂ (the opening changes)", "CH₄ through sheets with no defect (the sheet changes)"], "method": "Plane-wave PAW DFT in VASP 6.6.1, with Gaussian smearing of 0.01 eV, and a correction of the energy for the cell's dipole. Structures, and every value that names no other method, are from r²SCAN+rVV10 on Γ alone, at its own lattice constant. Structures, paths and vibrations are on quicker settings (450 eV, coarser grids and softer datasets), and the values under energies are single points at 500 eV. At each minimum and top the next lower total moment was tried too. So was the next higher, if the free guest and the empty sheet have that much, if moments were opposed, or if the gap for turning a spin was under 1.2 eV. Where a low-lying state had two or more unpaired electrons on separate atoms, one start with those opposed was tried as well. The values of HSE06+D3(BJ), rev-vdW-DF2, RPBE+D3(0) are single points at those structures, from r²SCAN+rVV10's lowest spin state and any of another total within 0.4 eV, and not their own minima or saddles. D3 is added by the library dftd3, with no three-body term. The periodic cell is neutral, with one guest, and the sheet free-standing, with no substrate or field. Spin is collinear, with no spin–orbit coupling. Energies are static, with no zero-point or thermal terms, except where they say so.", "search": "The learned potential PET-MAD-S 1.6 proposed the structures. It relaxed the gas from 36 random places and turns within the sheet, each at a fixed height and within 2.8 Å of the cell's middle, and from ten above it. From 5 of the lowest of those in which the gas and the sheet stayed whole, it pulled the gas out to both sides, which gave 5 whole ways through. r²SCAN+rVV10 followed the lowest 2 unlike ones from end to end, by our own optimiser: each image was relaxed across the path, with a spring to its proposed place, and the saddles of any highest humps were then converged with no spring. A saddle's order was tested only in the gas's own vibrations. Minima were relaxed in r²SCAN+rVV10 with every atom free and the cell fixed. No way was tried on which the gas comes out in pieces or changes atoms with the sheet, and reactions weren't searched for, so a lower route or minimum may exist.", "lab_check": "This kind missed four of its five marks against measurements, in r²SCAN+rVV10, one of them only for want of two rates. The barriers out of bilayer silica's cage for Ar, Kr and Xe are 1% under, 11% over and 22% over those that we infer from release temperatures on Ru (Zhong et al., Adv. Funct. Mater. 29, 1806583), so their rise from Ar to Xe is 57% too steep. Ten wells on graphene are 19% deeper in all than values scaled from graphite's, and neon's twice as deep. Three wells' heights are within 4%. Of twelve measured limits on rates through perfect sheets, ten are met, and for two we have no rate. We found no measured barrier for a known vacancy, boundary or hole, so those are unchecked.", "known_errors": "The search can miss a lower path or minimum. Eight random cases were searched again, harder and from another seed: seven gave the same within 2 meV, and one a top 16% higher. In cells 1.8 times as large, three cases on graphene and h-BN had tops and wells within 7%. The other functionals are at the main one's lattice constant, so part of their spread is strain. In graphene and h-BN, RPBE gains about 0.8 eV for each Å by which the sheet's bonds lengthen in all, which can be most of a low barrier, and rev-vdW-DF2 a third of that. On the chalcogenides that turns the relaxations' noise into up to 0.01 eV, or all of helium's well. ", "definitions": "Energies count from the free, relaxed gas and the empty sheet, unless they say otherwise. The path runs from above the sheet to below it. A height is that of the gas's centre of mass over the sheet's middle plane, as that lies about the opening. A well is a minimum in which the gas is whole, and none of its atoms lies within 1.2 times their covalent radii's sum of one of the sheet's. A minimum that fails that test counts as bonded, but for a noble gas's. The energy that is simply called the well's is that of the lowest before the path's first hump, or where the faces are alike, of any deeper one after its last, whose mirror image would come first. One within the opening is any between the first and last humps, and can lie outside the sheet. The contacts are the shortest, and the tightest for the atoms' covalent radii, and needn't be whole shells. An element's widening is the mean move, away from the gas and within the sheet's plane, of its atom that is nearest to the gas and any up to 0.3 Å further.", "empty_sheet": {"cell": "Si28O56", "lattice_constant_A": 5.261, "faces_are_alike": true, "widest_straight_channel_radius_to_the_nuclei_A": 2.61, "cell_moment_muB": 0, "gap_between_the_cells_levels_at_Γ_eV": {"r²SCAN+rVV10": 6.09, "HSE06+D3(BJ)": 7.34}}, "free_gas": {"bonds_A": ["C–H 1.090", "C–H 1.090", "C–H 1.090", "C–H 1.090"], "moment_muB": 0}, "energies": {"top_over_the_free_gas_eV": {"r²SCAN+rVV10": 1.83, "HSE06+D3(BJ)": 1.9, "rev-vdW-DF2": 1.91, "RPBE+D3(0)": 2.07}, "well_over_the_free_gas_eV": {"r²SCAN+rVV10": -0.131, "HSE06+D3(BJ)": -0.139, "rev-vdW-DF2": -0.113, "RPBE+D3(0)": -0.131}, "well_within_the_opening_over_the_free_gas_eV": {"r²SCAN+rVV10": 0.299, "HSE06+D3(BJ)": 0.432, "rev-vdW-DF2": 0.434, "RPBE+D3(0)": 0.487}, "top_over_the_well_eV": {"r²SCAN+rVV10": 1.96, "HSE06+D3(BJ)": 2.04, "rev-vdW-DF2": 2.02, "RPBE+D3(0)": 2.2}, "top_over_the_well_within_the_opening_eV": {"r²SCAN+rVV10": 1.53, "HSE06+D3(BJ)": 1.46, "rev-vdW-DF2": 1.47, "RPBE+D3(0)": 1.59}}, "agreement": {"top_over_the_free_gas": "The 4 functionals span 0.24 eV (13% of r²SCAN+rVV10's value), and agree on the sign.", "well_over_the_free_gas": "The 4 functionals span 0.026 eV (20% of r²SCAN+rVV10's value), and agree on the sign."}, "the_gas's_vibrations_per_cm": {"about": "Harmonic, with the sheet held still, and negative where imaginary. Those under about 100 are within the noise.", "free": [1318, 1319, 1320, 1554, 1557, 3023, 3142, 3143, 3145], "at_the_top": [133, 255, 388, 473, 525, 1326, 1350, 1377, 1574, 1604, 3109, 3291, 3323, 3417], "along_the_path": -216}, "what_zero_point_energy_would_add_to_the_top_eV": 0.163, "rates": {"about": "Passages a second through one opening, from the gas at 1 bar, by harmonic transition-state theory with no tunnelling: the prefactor times exp(−top/kT). The prefactor has the ideal gas's free energy, and its vibrations and zero-point energy, free and at the top, with the sheet held still and soft or imaginary modes taken as at least 50 cm⁻¹. It counts one saddle, however many alike there are, and assumes that the opening is empty, so it's rough, by a factor of ten or more. A method whose rate would exceed that at which the gas arrives at the channel is left out.", "at_25_C": {"the_gas's_entropy_J_per_mol_K": 186, "log10_of_arrivals_per_s": 8.9, "log10_of_the_prefactor_per_s": 2.7, "log10_of_the_rate_per_s": {"r²SCAN+rVV10": -28.2, "HSE06+D3(BJ)": -29.4, "rev-vdW-DF2": -29.6, "RPBE+D3(0)": -32.3}, "spread_in_decades": 4.1}, "at_400_C": {"the_gas's_entropy_J_per_mol_K": 222, "log10_of_arrivals_per_s": 8.7, "log10_of_the_prefactor_per_s": 4.1, "log10_of_the_rate_per_s": {"r²SCAN+rVV10": -9.6, "HSE06+D3(BJ)": -10.1, "rev-vdW-DF2": -10.2, "RPBE+D3(0)": -11.4}, "spread_in_decades": 1.8}}, "well_before_the_top": {"height_A": 4.55, "own_bonds_A": ["C–H 1.090", "C–H 1.090", "C–H 1.089", "C–H 1.090"], "closest_contacts_A": ["H to O 2.92", "H to O 2.93", "H to O 2.93", "H to O 2.95", "H to O 2.95", "H to O 2.96"], "bader_charge_e": 0.01, "largest_move_of_a_sheet_atom_A": 0.02, "cell_moment_muB": 0, "gap_between_the_cells_levels_at_Γ_eV": {"r²SCAN+rVV10": 6.1, "HSE06+D3(BJ)": 7.34}}, "well_within_the_opening": {"height_A": -0.23, "own_bonds_A": ["C–H 1.078", "C–H 1.079", "C–H 1.089", "C–H 1.079"], "closest_contacts_A": ["H to O 2.31", "H to O 2.31", "H to O 2.32", "H to O 2.32", "H to O 2.32", "H to O 2.32", "H to Si 2.68", "H to Si 2.68", "H to Si 2.68", "H to Si 2.68", "H to Si 2.69", "H to Si 2.69"], "bader_charge_e": -0.01, "widening_A": {"O": 0.07, "Si": 0.02}, "largest_move_of_a_sheet_atom_A": 0.1, "cell_moment_muB": 0, "gap_between_the_cells_levels_at_Γ_eV": {"r²SCAN+rVV10": 6.2, "HSE06+D3(BJ)": 7.43}}, "top_of_the_path": {"height_A": -2.06, "own_bonds_A": ["C–H 1.064", "C–H 1.085", "C–H 1.071", "C–H 1.071"], "closest_contacts_A": ["H to Si 2.33", "H to Si 2.33", "H to O 1.96", "H to Si 2.48", "H to Si 2.49", "H to O 2.06"], "bader_charge_e": -0.01, "widening_A": {"Si": 0.04, "O": 0.14}, "largest_move_of_a_sheet_atom_A": 0.17, "cell_moment_muB": 0, "gap_between_the_cells_levels_at_Γ_eV": {"r²SCAN+rVV10": 6.17, "HSE06+D3(BJ)": 7.41}, "energy_of_deforming_the_sheet_alone_eV": 0.36}, "path": {"about": "In r²SCAN+rVV10 on the quicker settings, with the smearing's entropy. Here energies count from the first image, in which the gas is already near the sheet, at about -0.06 eV from the free gas. The images include the saddles that were climbed. The others are only roughly relaxed, on springs, and can lie a few per cent over those. Of two humps that mirror each other only one was climbed. ", "images_height_A": [5.8, 5.23, 4.66, 4.09, 3.53, 2.96, 2.41, 1.94, 1.38, 0.8, 0.33, -0.06, -0.44, -0.88, -1.34, -2.06, -2.4, -2.95, -3.52, -4.09, -4.66, -5.23, -5.8], "images_eV": [0.0, -0.04, -0.06, -0.02, 0.23, 0.82, 1.62, 1.88, 1.46, 0.86, 0.5, 0.39, 0.4, 0.89, 1.39, 1.9, 1.63, 0.82, 0.23, -0.02, -0.07, -0.04, 0.0], "saddles": [{"height_A": -2.06, "eV": 1.9}], "other_paths_tops_eV": [1.95]}, "structures": {"about": "Cartesian positions in Å, from r²SCAN+rVV10, of the guest and then of 24 of the sheet's atoms about its way.", "cell": [[13.154, 4.557, 0.0], [-10.523, 9.113, 0.0], [0.0, 0.0, 18.0]], "empty": ["Si 0.00 3.04 1.61", "O 0.00 3.04 0.00", "Si 0.00 3.04 -1.61", "O 1.33 2.30 2.15", "O 1.30 2.26 -2.15", "O 2.61 0.00 2.15", "O 2.65 0.00 -2.15", "O -1.30 2.26 2.15", "O -1.33 2.30 -2.15", "Si -2.63 -1.52 1.61", "O -2.63 -1.52 0.00", "Si -2.63 -1.52 -1.61", "Si 0.00 -3.04 1.61", "O 0.00 -3.04 0.00", "Si 0.00 -3.04 -1.61", "O -1.30 -2.26 2.15", "O -1.33 -2.30 -2.15", "Si -2.63 1.52 1.61", "O -2.63 1.52 0.00", "Si -2.63 1.52 -1.61", "O -2.65 0.00 2.15", "O -2.61 0.00 -2.15", "O 1.33 -2.30 2.15", "O 1.30 -2.26 -2.15"], "well_before_the_top": ["C 0.00 -0.01 4.55", "H 0.54 -0.89 4.90", "H -1.02 -0.04 4.92", "H 0.00 0.00 3.46", "H 0.49 0.90 4.91", "Si 0.00 3.04 1.61", "O 0.00 3.04 0.00", "Si 0.00 3.04 -1.61", "O 1.32 2.29 2.15", "O 1.30 2.24 -2.15", "O 2.62 0.00 2.15", "O 2.67 0.00 -2.15", "O -1.31 2.27 2.15", "O -1.34 2.31 -2.15", "Si -2.63 -1.52 1.61", "O -2.63 -1.52 0.00", "Si -2.63 -1.52 -1.61", "Si 0.00 -3.04 1.61", "O 0.00 -3.04 0.00", "Si 0.00 -3.04 -1.61", "O -1.31 -2.27 2.15", "O -1.34 -2.31 -2.15", "Si -2.63 1.52 1.61", "O -2.63 1.52 0.00", "Si -2.63 1.52 -1.61", "O -2.65 0.00 2.15", "O -2.59 0.00 -2.15", "O 1.32 -2.29 2.15", "O 1.30 -2.24 -2.15"], "well_within_the_opening": ["C 0.00 0.00 -0.23", "H 0.52 -0.88 0.12", "H -1.01 0.00 0.15", "H -0.02 0.00 -1.32", "H 0.51 0.88 0.12", "Si -0.01 3.06 1.61", "O -0.01 3.13 0.00", "Si -0.01 3.06 -1.61", "O 1.33 2.31 2.11", "O 1.33 2.32 -2.12", "O 2.61 0.00 2.12", "O 2.61 0.00 -2.13", "O -1.31 2.26 2.12", "O -1.31 2.26 -2.13", "Si -2.65 -1.54 1.61", "O -2.71 -1.58 0.00", "Si -2.65 -1.54 -1.61", "Si 0.00 -3.06 1.61", "O 0.00 -3.13 0.00", "Si 0.00 -3.06 -1.61", "O -1.30 -2.26 2.12", "O -1.30 -2.26 -2.13", "Si -2.65 1.53 1.61", "O -2.71 1.57 0.00", "Si -2.65 1.53 -1.61", "O -2.66 0.00 2.11", "O -2.67 0.00 -2.12", "O 1.34 -2.30 2.11", "O 1.34 -2.31 -2.12"], "top_of_the_path": ["C -0.07 0.00 -2.06", "H 0.92 0.01 -1.67", "H -0.72 0.00 -1.20", "H -0.22 -0.85 -2.69", "H -0.23 0.85 -2.69", "Si 0.00 3.04 1.61", "O -0.01 3.04 0.00", "Si -0.02 3.07 -1.61", "O 1.33 2.30 2.14", "O 1.34 2.35 -2.14", "O 2.60 0.01 2.14", "O 2.82 0.02 -2.15", "O -1.31 2.24 2.13", "O -1.42 2.43 -2.12", "Si -2.63 -1.52 1.60", "O -2.64 -1.51 -0.02", "Si -2.66 -1.55 -1.63", "Si 0.01 -3.04 1.61", "O 0.02 -3.05 0.00", "Si 0.02 -3.08 -1.61", "O -1.30 -2.25 2.13", "O -1.39 -2.45 -2.12", "Si -2.64 1.51 1.60", "O -2.65 1.49 -0.01", "Si -2.68 1.52 -1.63", "O -2.67 0.00 2.14", "O -2.73 -0.01 -2.18", "O 1.34 -2.30 2.14", "O 1.36 -2.33 -2.14"]}, "run_times": ["r²SCAN+rVV10 relaxations of the perfect sheet's unit in VASP, at eight lattice constants (12 atoms): 2,775 s on 8 vCPUs (AMD EPYC).", "r²SCAN+rVV10 relaxation in VASP, with any trials of other spin states, 5 runs (84 to 89 atoms): 249 to 2,778 s each on 16 vCPUs (AMD EPYC, Intel Xeon).", "r²SCAN+rVV10 relaxation in VASP, with any trials of other spin states (5 atoms): 128 s on 8 vCPUs (AMD EPYC).", "a search for resting places and paths, by the learned potential PET-MAD-S 1.6 (89 atoms): 1,265 s on 8 vCPUs (AMD EPYC).", "r²SCAN+rVV10 relaxation of one image across its path, in VASP, 46 runs (89 atoms): 164 to 821 s each on 16 vCPUs (AMD EPYC, Intel Xeon).", "r²SCAN+rVV10 search for a saddle in VASP, with the guest's vibrations and any trials of other spin states there, 3 runs (89 atoms): 2,241 to 5,147 s each on 16 vCPUs (AMD EPYC, Intel Xeon).", "single points in VASP, with any trials of other spin states, by r²SCAN+rVV10, rev-vdW-DF2, RPBE+D3(0), 4 runs (84 to 89 atoms): 644 to 1,432 s each on 16 vCPUs (AMD EPYC, Intel Xeon).", "single points in VASP, with any trials of other spin states, by r²SCAN+rVV10, HSE06+D3(BJ), 4 runs (84 to 89 atoms): 429 to 887 s each on 32 vCPUs (AMD EPYC, Intel Xeon).", "single points in VASP, with any trials of other spin states, by r²SCAN+rVV10 (84 atoms): 520 s on 16 vCPUs (AMD EPYC).", "the guest's vibrations by finite differences, in r²SCAN+rVV10, in VASP (5 atoms): 1,529 s on 8 vCPUs (AMD EPYC).", "single points in VASP, with any trials of other spin states, by r²SCAN+rVV10, rev-vdW-DF2, RPBE+D3(0) (5 atoms): 168 s on 8 vCPUs (Intel Xeon).", "single points in VASP, with any trials of other spin states, by r²SCAN+rVV10, HSE06+D3(BJ) (5 atoms): 110 s on 8 vCPUs (Intel Xeon).", "single points in VASP, with any trials of other spin states, by r²SCAN+rVV10 (5 atoms): 59 s on 8 vCPUs (Intel Xeon)."]}